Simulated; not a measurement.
{"formula": "ZnSn2O5", "space_group": "Cmcm", "property": "point defect", "of": {"defect": "Sb on Sn's site"}, "method": {"name": "r²SCAN supercell at one k-point, searched from several starting structures in PBEsol, relaxed in VASP, given its energies by single points in our DFT code, corrected for its size, and set against HSE06's band edges", "program": "VASP 6.6.1 for the supercells' structures, with our DFT code for their energies, our DFT code for the band edges and the permittivity, and pydefect 0.10.1 for the correction", "known_error": "Twenty donors' levels were 0.15 eV from measured ones on average, but the seven deeper than 0.1 eV were 0.4 off and the worst 1.4; formation energies were 0.5 eV off for Schottky and Frenkel pairs, nearly all in halides, and a like calculation of neutral oxygen vacancies was 0.8 eV off. All those tests but the oxygen vacancies' had VASP's energies for the supercells, and not our DFT code's. The cells weren't relaxed again in our DFT code, which would usually change the energies only slightly."}, "notes": ["Charges from +1 to −1 were calculated, in a supercell of 80 atoms whose images lie 10.3 Å apart. There, at one mean-value k-point, away from Γ, VASP relaxed eleven defect structures with PBEsol, and then, with r²SCAN, the best at each charge that the defect held. A relaxation stops, often at its first step in the second functional, once it is predicted to gain under 4 meV more in the first or 8 meV in the second, and that gain is counted. One that runs out of steps may have up to 50 meV left. The size correction (after Kumagai and Oba) uses a static permittivity of 9.2 to 15.7 by axis.", "The remaining notes are on the crystal's structure and ground state.", "The gap of an oxide of Zn, Cd, In or tetravalent Sn in r²SCAN is often half the real one."], "caution": "Some of these results are doubtful; see the notes after them.", "structure": {"cell": {"a": 3.937, "b": 10.326, "c": 10.28}, "sites": [["Zn", "4c", 0, 0.1823, 0.25], ["Sn", "8f", 0, 0.1368, 0.567], ["O", "4c", 0, 0.7752, 0.25], ["O", "8f", 0, 0.0513, 0.1135], ["O", "8f", 0, 0.3076, 0.06]], "relaxed_in": "r²SCAN", "starting_structure": "a calculated one from the Alexandria database"}, "values": {"host_band_gap_eV": 2.74, "stable_charges": [1, 0], "transition_levels": [{"charges": "+1/0", "above_valence_band_eV": 2.72, "below_conduction_band_eV": 0.02, "kind": "shallow donor"}], "formation_energy_with_fermi_level_at_valence_band_top_eV": {"+1": -2.4, "0": 0.32, "-1": 3.82}, "formation_energy_with_fermi_level_in_mid_gap_eV": -1.03, "growth_for_these_energies": {"favours_the_defect": "most", "chemical_potentials_from_elements_at_0_K_eV": {"Sb": -0.35, "Sn": -1.36}, "in_equilibrium_with": ["the phases into which the crystal would decompose, in its place", "solid SnO₂ from the Materials Project", "solid ZnO from the Materials Project", "solid Zn₇Sb₂O₁₂", "solid ZnSb₂O₄ from the Materials Project"]}}, "ground_state": {"method": "r²SCAN", "program": "our DFT code", "energy_above_hull_meV_per_atom": 85, "magnetic_order": "none"}, "notes_on_the_results": {"notes": ["Aligned by the mean electrostatic potential, HSE06's valence-band top lies 0.87 eV below r²SCAN's, and its conduction-band bottom 0.25 eV above r²SCAN's, whose gap is 1.62 eV with the supercell's settings. These values leave out spin–orbit coupling, which hardly changes the ground state's gap. Unless it is said below, a deep level stays put while those edges move, so its depth changes by that edge's shift.", "The formation energies and levels are from single points in our DFT code with r²SCAN, at the same k-point, on the structures that VASP relaxed: the perfect cell's and the defect's at charges of +1 and −1. The elements' energies are our DFT code's too, as the chemical potentials are. The structures, the spins, the orbitals that decide which states count and the band masses are VASP's. So are r²SCAN's own gap and band edges above.", "The level (+1/0) is shallow: no deeper state of its electron was found by a search that began in PBEsol, and a hydrogen-like model with a calculated band mass of 0.25 free-electron masses binds it by roughly 0.022 eV. No negative state was found to be stable in the gap (though the crossing (+1/−1) lies only 0.37 eV inside the conduction band).", "At a charge of +1, it has 6 O at 1.94 to 2.08 Å, where Sn had 6 O at 2.00 to 2.19 Å.", "At a charge of −1 it or the atoms near it can rearrange, but the best such structure that was found misses being stable by 0.76 eV where it comes nearest: it has 4 O at 2.02 to 2.16 Å, where Sn had 6 O at 2.00 to 2.19 Å (of which 2 O are now 2.54 to 2.65 Å away).", "These energies put the crystal 85 meV per atom above its competing phases of other formulas, so it is taken as level with them, which narrows the chemical potentials' range or fixes them.", "At a charge of −1 the extra electrons spread widely from each of the search's usual starting structures that settled in PBEsol, whose conduction band lies too low. So four distorted starting structures were relaxed again at a k-point where that band lies 1.15 eV higher. The lowest structure that kept those electrons localised was relaxed in r²SCAN at the usual k-point, and kept them there too.", "O₂ is taken as no richer than at 1000 K and 1 bar, and all else is at 0 K. With the Fermi level less than 2.40 eV above the valence-band top its energy is below zero, so it would form until it had pushed the Fermi level back. No growth is in equilibrium with so unstable a crystal. Its own atoms' chemical potentials are on average 0.09 eV higher than those that are used, and one element's may be many times that, which would shift the formation energies, but not the levels.", "Only the nearest neighbours are listed, so longer bonds may be left out. HSE06 often makes so wide a gap too narrow, by a few tenths of an eV or, in the widest, by over 2 eV, so levels may lie further from one edge or both than is given, and one just inside the true gap may be missed. The edges' error also passes into the formation energies of charged states, and of those with a shallow or localised carrier."]}, "run_times": {"this_property": ["Our DFT code, r²SCAN single point, 4 runs: from 11 s (16 atoms, 48 k-points) to 32 s (80 atoms, 1 k-point) on 4 vCPUs (Intel Xeon), summing to 98 s.", "Our DFT code, HSE06 single point with band energies (16 atoms, 81 k-points, bands at 3 k-points): 83 s on 16 vCPUs (Intel Xeon).", "Our DFT code, r²SCAN single point with band energies (16 atoms, 96 k-points, bands at 4 k-points): 12 s on 4 vCPUs (Intel Xeon 6975P-C).", "Our DFT code, r²SCAN DFPT Γ-point phonons, permittivity and Born charges with their ground state (16 atoms, 80 k-points, further k-points of its own for the field's response): 6.0 min on 4 vCPUs (Intel Xeon Platinum 8488C).", "pydefect, finite-size charge corrections, 14 runs: 2 to 5 s each on 4 vCPUs (AMD EPYC), summing to 46 s.", "Its runs, timed or not, include those on the perfect crystal, and any on an element, but not those behind its hull of competing phases."]}}